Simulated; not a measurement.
{"formula": "Ga2TeSe2", "space_group": "I4_1md", "property": "point defect", "of": {"defect": "N on Se's site"}, "method": {"name": "r²SCAN+rVV10 supercell at one k-point, searched from several starting structures in PBEsol, corrected for its size, and set against HSE06's band edges", "program": "VASP 6.6.1, with our DFT code for the band edges and the permittivity, and pydefect 0.10.1 for the correction", "known_error": "Twenty-four acceptors' levels were 0.26 eV from measured ones on average, and mostly too deep, and localised holes were up to 0.8 eV too deep; formation energies were 0.5 eV off for Schottky and Frenkel pairs, nearly all in halides, and a like calculation of neutral oxygen vacancies was 0.8 eV off."}, "notes": ["Charges from +1 to −1 were calculated, in a supercell of 50 atoms whose images lie 10.7 Å apart. There, at one mean-value k-point, away from Γ, VASP relaxed eight defect structures with PBEsol, and then, with r²SCAN+rVV10, the best at each charge that the defect held. A relaxation stops, often at its first step in the second functional, once it is predicted to gain under 4 meV more in the first or 8 meV in the second, and that gain is counted. One that runs out of steps may have up to 50 meV left. The size correction (after Kumagai and Oba) uses a static permittivity of 7.8 to 9.5 by axis.", "N₂ is taken as no richer than at 1000 K and 1 bar, and all else is at 0 K.", "The remaining notes are on the crystal's structure and ground state.", "The gap in r²SCAN+rVV10 is typically 20 to 30% too narrow, by our tests.", "With spin–orbit coupling a gap in r²SCAN+rVV10 is usually too narrow, so it needn't be nearer the real one than the gap without."], "caution": "Some of these results are doubtful; see the notes after them.", "structure": {"cell": {"a": 7.279, "c": 10.672}, "sites": [["Ga", "8b", 0, 0.2252, 0], ["Te", "4a", 0, 0, 0.5994], ["Se", "8b", 0, 0.2497, 0.2256]], "relaxed_in": "r²SCAN+rVV10", "starting_structure": "a calculated one from the Materials Project"}, "values": {"host_band_gap_eV": 2.52, "stable_charges": [0, -1], "further_charges_may_be_stable": true, "transition_levels": [{"charges": "0/-1", "above_valence_band_eV": 0.69, "below_conduction_band_eV": 1.83, "kind": "hole localised at the defect"}], "formation_energy_with_fermi_level_at_valence_band_top_eV": {"0": 2.18, "-1": 2.87}, "formation_energy_with_fermi_level_in_mid_gap_eV": 1.61, "growth_for_these_energies": {"favours_the_defect": "most", "chemical_potentials_from_elements_at_0_K_eV": {"N": -1.03, "Se": -0.81}, "in_equilibrium_with": ["N₂ gas at 1000 K and 1 bar", "solid GaSe from the Materials Project", "solid GaTe from the Materials Project"]}, "unpaired_electrons": {"0": 1, "-1": 0}, "capture_of_a_carrier": {"charge_before": 0, "captures": "electron", "zero_phonon_line_eV": 1.83, "relaxation_energy_eV": 0.5, "mean_phonon_energy_meV": 32, "huang_rhys_factor": 15.5, "classical_barrier_to_nonradiative_capture_eV": 0.89, "emission_peak_if_radiative_eV": 1.33, "emission_width_at_300_K_eV": 0.4}}, "ground_state": {"method": "r²SCAN+rVV10", "program": "our DFT code", "energy_above_hull_meV_per_atom": 0, "magnetic_order": "none"}, "notes_on_the_results": {"notes": ["Aligned by the mean electrostatic potential, HSE06's valence-band top lies 0.24 eV below r²SCAN+rVV10's, and its conduction-band bottom 0.27 eV above r²SCAN+rVV10's, whose gap is 2.01 eV with the supercell's settings. These values leave out spin–orbit coupling, which narrows the ground state's gap by 0.17 eV. Unless it is said below, a deep level stays put while those edges move, so its depth changes by that edge's shift.", "At the level (0/−1) the hole is localised on and around one N (one with 3 Ga neighbours). Its energy is taken from the orbital that it empties, in the distorted cell with that orbital filled, since r²SCAN would spread it out, and moves with the valence-band top from r²SCAN to HSE06. It isn't known whether the defect can turn positive, since no starting structure put a second hole into the first one's distortion.", "At a charge of −1, it has 3 Ga at 1.88 to 1.93 Å, where Se had 3 Ga at 2.41 to 2.46 Å, and lies 0.6 Å off the site. At a charge of 0 the defect has the localised hole. 51% of its orbital is on one N, with 24% on one Se nearby. The N's 3 bonds to Ga, of 1.88 to 1.93 Å, lengthen by 0.03 Å. The N moves 0.18 Å relative to those neighbours.", "At a charge of 0 the defect can capture an electron from the conduction-band bottom, which frees 1.83 eV. The atoms then move, by 3.0 amu^½ Å in mass-weighted distance, and give 0.50 eV to phonons, so the emission peaks at 1.33 eV. Of that relaxation, 0.08 eV is the correction for the cell's size, mostly for the ions' polarisation beyond it. The motion and its forces are only those within the cell. By the forces that set off that motion, the phonons' mean energy is 32 meV, and so the Huang–Rhys factor is 15. That makes the band 0.30 eV wide at half its height in the cold, and 0.40 eV at 300 K. The two states' parabolas cross 0.89 eV up, which is the classical barrier to capture without light. Any error in HSE06's gap passes into these energies. Stiff modes rule the phonons' mean energy, so the Huang–Rhys factor is a lower bound. In our tests in GaN, this method's emission peaks were 0.15 to 0.9 eV too low.", "At a charge of +1 at least one starting structure didn't settle, or rearranged the whole cell, and is left out.", "Only the nearest neighbours are listed, so longer bonds may be left out. HSE06 often makes so wide a gap too narrow, by a few tenths of an eV or, in the widest, by over 2 eV, so levels may lie further from one edge or both than is given, and one just inside the true gap may be missed. The edges' error also passes into the formation energies of charged states, and of those with a shallow or localised carrier."]}, "run_times": {"this_property": ["Our DFT code, r²SCAN single point, 2 runs (10 atoms): 11 s (75 k-points) and 16 s (5×5×5 k-mesh) on 4 vCPUs (Intel Xeon 6975P-C).", "Our DFT code, r²SCAN single point with band energies, 3 runs (10 atoms, 75 k-points): from 13 s (bands at 4 k-points) to 23 s (bands at 43 k-points) on 4 vCPUs, summing to 56 s.", "Our DFT code, HSE06 single point with band energies (10 atoms, 75 k-points, bands at 1 k-point): 83 s on 16 vCPUs (AMD EPYC).", "Our DFT code, r²SCAN DFPT Γ-point phonons, permittivity and Born charges with their ground state (10 atoms, 75 k-points, further k-points of its own for the field's response): 49 s on 16 vCPUs (AMD EPYC).", "pydefect, finite-size charge corrections, 15 runs: 2 to 4 s each on 4 vCPUs (AMD EPYC), summing to 45 s.", "Its runs, timed or not, include those on the perfect crystal, and any on an element, but not those behind its hull of competing phases."]}}